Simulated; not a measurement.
{"formula": "CeTi2O5", "space_group": "P-1", "property": "altermagnetism and spin splitting", "method": {"name": "r²SCAN+U (U = 1 eV on Ce and 1.4 eV on Ti)", "program": "dft", "known_error": "Its classing of a given order agreed with a second analysis for all 137 antiferromagnets in our tests, so it is as sure as the calculated order and structure."}, "notes": ["These values belong to the calculated collinear order, which may well not be the real one, and another order would have others.", "The remaining notes are on the crystal's structure and ground state.", "In our tests on oxides, the gap in r²SCAN with a U missed measured ones by 0.5 eV on average, and was about as often too wide as too narrow.", "r²SCAN+U can choose the wrong magnetic order, or give one to a crystal that really has none.", "With a U, an order of the d orbitals can distort a crystal far more than it really does."], "caution": "The crystal's structure or ground state is in some doubt; see the notes after the results.", "structure": {"cell": {"a": 3.699, "b": 5.017, "c": 11.742, "alpha": 89.68, "beta": 89.93, "gamma": 89.96}, "sites": [["Ce", "2i", 0.2489, 0.3534, 0.2573], ["Ti", "2i", 0.2503, 0.1101, 0.9043], ["Ti", "2i", 0.253, 0.1177, 0.5927], ["O", "2i", 0.2474, 0.0469, 0.4192], ["O", "2i", 0.2497, 0.0195, 0.0745], ["O", "2i", 0.2502, 0.4505, 0.876], ["O", "2i", 0.2507, 0.9669, 0.7577], ["O", "2i", 0.2523, 0.4675, 0.6331]], "relaxed_in": "r²SCAN+U (U = 1 eV on Ce and 1.4 eV on Ti)", "starting_structure": "a calculated one, made by putting other elements into a structure from the Materials Project or the Crystallography Open Database and relaxing it with the learned potential PET-OMat"}, "values": {"is_altermagnet": false, "largest_spin_moment_within_a_sphere_μB": 0.95}, "ground_state": {"method": "r²SCAN+U", "program": "dft", "energy_above_hull_meV_per_atom": 65, "magnetic_order": "antiferromagnetic", "kind_of_order_is_decided_in_this_method": false}, "notes_on_the_results": {"notes": ["In the calculated order, Ti spins are opposed in all of the Ti2–Ti2 pairs at 3.08 Å and in none at 3.11 Å. In the calculated order, Ce spins are opposed in all of the Ce–Ce pairs at 3.70 Å and in all at 5.02 Å. An element's sites are numbered as they come in the structure. The real crystal's pattern can be another.", "It isn't an altermagnet, since a translation takes one spin's atoms to the other's, which makes the two spins' bands the same at every k-point. Of the orders that were searched, the best altermagnet lies 32 meV per magnetic atom higher. That compares the best order of each sort on the structure and k-points of the search's rougher runs, and so leaves out what each gains by relaxing.", "The remaining notes are on the crystal's structure and ground state.", "The crystal's structure is within 0.1 Å of space group P2_1/m.", "The crystal's relaxation began in space group Pmmn with 16 atoms in the primitive cell, and didn't keep that symmetry.", "Against the structure on which the magnetic orders were first compared, the lowest one's relaxation strains the crystal by up to 1.5% and shifts atoms by up to 0.09 Å."]}}